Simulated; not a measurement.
{"fragment": "Ta(NH)Br5", "formula": "TaHNBr5", "face": "ε-TaN(10-11)", "about": "Part of a network of reactions for the thermal atomic layer deposition of TaN on itself. The slab was cut from the crystal at rev-vdW-DF2's lattice (a = 5.210, c = 2.913 Å), and is 9.2 Å thick, with its lowest 58% of atoms held and N outermost. In rev-vdW-DF2 it had the lowest surface energy of 12 endings with the film's own formula, of 4 low-index faces that aren't polar, each in its smallest cell. In rev-vdW-DF2's tests of this slab with Cl, CO and an adatom, a finer k-mesh than the energies' moved an energy of adsorption by up to 0.02 eV (0.7%), a wider cell (where the site was the same) by 0.006 eV (0.3%), and more held layers by 0.03 eV (1.1%), where the percentages are of those energies' mean size. Vibrations are taken on a rigid slab, so by the reduced mass the stretch of a bond to one of its N, other than H's, can be a quarter or more too low. The film is taken to be this form of the crystal, though it may grow in another, or be amorphous.", "method": "Plane-wave PAW DFT. rev-vdW-DF2 made the structures and vibrations, from starts that learned potentials proposed, and r²SCAN+rVV10, optB88-vdW and RPBE are single points on those structures. optB88-vdW is close kin to rev-vdW-DF2, so their agreement shows little, and RPBE has no dispersion, so it binds large fragments too weakly. A star marks what is adsorbed. Each fragment is alone in its cell on a clean face, where a film that grows is crowded and rough. Energies are electronic, with no zero-point energy unless they say so. The slab is Ta48N48, with its lowest 56 atoms held, in a cell of 1.12 nm² by 27.5 Å, with a dipole correction. Its k-mesh is 2×2 shifted for structures and 3×3 shifted for energies, which are extrapolated from a Gaussian smearing of 0.2 eV. Each energy had a search for lower electronic states. rev-vdW-DF2's also tested for a magnet, and the other methods have spin only where it found one. Free molecules and solids were relaxed in rev-vdW-DF2 too, in cells and meshes of their own, and each method has one cutoff for them and the slab. Atoms count as bonded within 1.22 times the sum of their covalent radii plus 0.1 Å, and hollows of different stacking aren't told apart. Wavenumbers are with the slab held still, so by the reduced mass the stretch of a bond to one of its atoms is too low, by up to about half where that atom is much the lighter.", "search": "The learned potential PET-MAD relaxed 112 starts, which were made by docking it at random sites. It then tried 96 changes to the lowest. Another learned potential relaxed 144 more starts. DFT relaxed 4 of the proposed structures.", "known_errors": ["Against 9 binding energies of H, O and small molecules on Ru, Rh and Ir, derived from measurements, the mean absolute error was 0.33 eV (29% of the mean size) in rev-vdW-DF2, 0.49 (43%) in r²SCAN+rVV10, 0.33 (29%) in optB88-vdW and 0.29 (25%) in RPBE. In rev-vdW-DF2, all of them were too strong. RPBE's error is mostly that of NH₃ and two alkanes, which it binds too weakly or not at all. In rev-vdW-DF2, 7 differences between them of over 0.2 eV (0.61 on average) were 25% off, and 100% had the right sign. So rev-vdW-DF2 missed our pass mark (0.2 eV and 25%, with differences under 50% off and 85% right in sign). Trends between faces are barely tested. No measured case had a halogen, a precursor or a large ligand, or was on Mo or a compound.", "In all 26 whole reactions that were checked against tabulated enthalpies (of metal halides, carbonyls and RuO₄), all four methods put the way from the gaseous precursor to the film too far uphill, by a mean 1.6 to 1.9 eV a molecule (47% to 57% of the mean size). Their spread doesn't show this error, and how it's shared among the steps is unknown.", "A random 75 early fragments were searched again, about three times as hard and from another seed. In rev-vdW-DF2 that found a state over 0.1 eV lower (3% of a mean formation energy) in 6 of them, by at most 0.8 eV. The larger ones among them had had about 50 to 65 starts on PET-MAD, where later ones have 112."], "first_starts_that_became_something_else_on_PET-MAD": {"Ta(NH)Br3* + 2 Br*": 55, "Ta(NH)Br2* + 3 Br*": 32, "Ta(NH)Br4* + Br*": 13, "TaNBr2* + 3 Br* + H*": 1, "others": 2}, "formation_energy_eV": {"reaction": "Ta(solid) + 5 HBr(g) + NH3(g) → Ta(NH)Br5* + 3.5 H2(g)", "rev-vdW-DF2": -8.6, "r²SCAN+rVV10": -9.27, "optB88-vdW": -9.13, "RPBE": -5.94, "range": "3.33 eV, 40% of their mean size (0.67 eV without RPBE)", "signs": "agree"}, "in_rev-vdW-DF2": {"bonded": "Ta to 4 Ta; Br to 1 Ta (×3); N to 2 Ta", "bonds_to_the_slab_Å": {"Ta1–Ta(s)": [3.33, 3.49, 3.56, 3.56], "Br2–Ta(s)": [2.69], "Br3–Ta(s)": [2.71], "Br5–Ta(s)": [2.57], "N7–Ta(s)": [2.11, 2.15]}, "own_bonds_Å": {"Ta1–Br2": 2.72, "Ta1–Br3": 2.6, "Ta1–Br4": 2.53, "Ta1–Br5": 2.82, "Ta1–Br6": 2.57, "Ta1–N7": 2.06, "N7–H8": 1.03}, "bader_charge_e": -1.62, "bader_charges_e": {"Ta1": 1.89, "Br2": -0.49, "Br3": -0.48, "Br4": -0.47, "Br5": -0.52, "Br6": -0.49, "N7": -1.42, "H8": 0.36}, "work_function_eV": {"clean": 4.28, "with_it": 5.43}, "d_band_centre_of_the_bonded_atoms_when_clean_eV": 0.9, "largest_move_of_a_slab_atom_Å": 0.21, "wavenumbers_cm-1": "27 38 47 57 68 74 85 99 100 119 124 128 154 165 171 178 194 217 473 496 605 753 1017 3272", "poses_and_their_eV_above_it_on_the_structures_mesh": [["Ta to 4 Ta; Br to 1 Ta (×3); N to 2 Ta", 0.0], ["Br to 1 Ta (×2); N to 2 Ta", 0.39]], "structure_Å": "Ta1 0.00 0.00 1.98; Br2 -0.80 2.60 2.12; Br3 -2.51 -0.68 1.90; Br4 -0.55 0.10 4.45; Br5 -0.03 -2.81 2.08; Br6 2.38 -0.40 2.86; N7 1.11 1.05 0.60; H8 1.97 1.35 1.08; Ta(s) 1.44 0.00 -1.20; Ta(s) -2.01 -0.01 -0.68; Ta(s) 0.19 -2.58 -0.47; Ta(s) 0.10 2.65 -0.41"}, "doubts": ["Some of these results are doubtful; see the notes after them."], "notes_on_the_results": {"doubts": ["In DFT 1 of its 4 starts didn't stay whole, and the lowest of those became Ta(NH)Br3* + 2 Br*, so this minimum may be a high and short-lived one, whose energy is no guide to how strongly the face binds it."]}, "run_times": ["a search for a fragment's poses with the learned potential PET-MAD (104 atoms): 998 s on 16 vCPUs (AMD EPYC).", "relaxations with a learned potential, and not DFT (104 atoms): 46 s on one shared H100.", "rev-vdW-DF2 relaxation of a slab, 5 runs (96 to 104 atoms): 72 to 1,458 s each on 16 vCPUs (AMD EPYC, Intel Xeon).", "rev-vdW-DF2 single point on a slab, with a search for lower electronic states, 3 runs (96 to 104 atoms): 88 to 711 s each on 16 vCPUs (AMD EPYC, Intel Xeon).", "r²SCAN+rVV10 single point on a slab, with a search for lower electronic states, 2 runs (96 to 104 atoms): 280 to 405 s each on 16 vCPUs (AMD EPYC, Intel Xeon).", "optB88-vdW single point on a slab, with a search for lower electronic states, 2 runs (96 to 104 atoms): 106 to 127 s each on 16 vCPUs (Intel Xeon).", "RPBE single point on a slab, with a search for lower electronic states, 2 runs (96 to 104 atoms): 100 to 103 s each on 16 vCPUs (Intel Xeon).", "rev-vdW-DF2 force constants of an adsorbate by finite differences in the DFT code, 2 runs (104 atoms): 634 to 1,084 s each on 16 vCPUs (AMD EPYC, Intel Xeon)."]}